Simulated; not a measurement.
{"formula": "TaSbF10", "space_group": "P-1", "property": "Seebeck coefficient against doping and temperature", "of": {"carriers": "holes"}, "method": {"name": "Boltzmann equation at a constant relaxation time, on HSE06's bands with spin–orbit coupling, as our own script fitted them to its levels and r²SCAN's", "program": "The DFT code and BoltzTraP2 26.3.1", "known_error": "In our only tests with gaps over 1 eV in r²SCAN, on three oxides and TiCoSb, whose gaps reach 2.2 eV, it fell short of all 14 measured coefficients, typically by a third. Our checks add no k-points between the lines that a note describes, so a value can occasionally be off by several times what they show, above all where many bands cross near an edge, as in a supercell."}, "notes": ["Each mass is that of one parabolic band with as many holes and the same conductivity or Seebeck coefficient.", "The values without an axis are for grains of all orientations side by side. In so low a symmetry the axes are the conductivity's principal ones, which are found anew at each doping and temperature.", "While one sign of carrier conducts, the coefficient depends on how the relaxation time changes with energy, and not on its length. The second set of values has scattering in proportion to the density of states, which in doped crystals missed measurements by more, nearly always falling short, and sometimes had the wrong sign.", "Doping only moves the Fermi level in the static crystal's bands, which is crude at 10²¹ per cm³. Phonon drag and polarons are left out, and whether the crystal can be so doped or so heated isn't calculated.", "The remaining notes are on the crystal's structure and ground state.", "The gap of a halide in r²SCAN+rVV10 is typically 25 to 35% too narrow, by our tests."], "caution": "Some of these results are doubtful; see the notes after them.", "structure": {"cell": {"a": 5.563, "b": 7.283, "c": 9.018, "alpha": 86.27, "beta": 72.08, "gamma": 79.37}, "sites": [["Ta", "2i", 0.1703, 0.3708, 0.2168], ["Sb", "2i", 0.4792, 0.2258, 0.6756], ["F", "2i", 0.0158, 0.7821, 0.8334], ["F", "2i", 0.0785, 0.3318, 0.4304], ["F", "2i", 0.2181, 0.5311, 0.0445], ["F", "2i", 0.1726, 0.4281, 0.7135], ["F", "2i", 0.2182, 0.9443, 0.3483], ["F", "2i", 0.283, 0.0619, 0.6421], ["F", "2i", 0.3485, 0.5751, 0.2842], ["F", "2i", 0.3743, 0.1916, 0.8914], ["F", "2i", 0.4326, 0.6917, 0.5305], ["F", "2i", 0.4838, 0.2207, 0.166]], "relaxed_in": "r²SCAN+rVV10", "starting_structure": "a guess, made by putting other elements into another crystal's structure, and relaxing or resizing it with learned potentials"}, "values": {"net_doping_per_cm3": [1e+18, 1e+19, 1e+20, 1e+21], "seebeck_coefficient_microvolt_per_K": {"300 K": [774, 576, 378, 190], "600 K": [869, 671, 472, 277], "900 K": [914, 715, 517, 320]}, "seebeck_coefficient_with_scattering_by_density_of_states_microvolt_per_K": {"300 K": [717, 519, 321, 127], "600 K": [823, 625, 427, 234], "900 K": [886, 687, 489, 294]}, "seebeck_coefficient_by_axis_microvolt_per_K": {"best conducting": {"300 K": [772, 574, 377, 191], "600 K": [875, 677, 479, 284], "900 K": [917, 719, 521, 324]}, "second": {"300 K": [759, 560, 362, 171], "600 K": [845, 646, 448, 252], "900 K": [893, 694, 496, 299]}, "third": {"300 K": [847, 648, 449, 241], "600 K": [877, 679, 480, 281], "900 K": [924, 725, 527, 330]}}, "conductivity_over_relaxation_time_1e18_per_ohm_m_s": {"300 K": [0.0016, 0.016, 0.16, 1.4], "600 K": [0.00087, 0.0087, 0.086, 0.82], "900 K": [0.00066, 0.0066, 0.065, 0.64]}, "conductivity_over_relaxation_time_by_axis_1e18_per_ohm_m_s": {"best conducting": {"300 K": [0.0033, 0.033, 0.33, 2.8], "600 K": [0.0018, 0.018, 0.18, 1.7], "900 K": [0.0014, 0.014, 0.14, 1.4]}, "second": {"300 K": [0.0012, 0.012, 0.12, 0.95], "600 K": [0.00054, 0.0054, 0.053, 0.49], "900 K": [0.00036, 0.0036, 0.036, 0.35]}, "third": {"300 K": [0.00032, 0.0032, 0.032, 0.34], "600 K": [0.00023, 0.0023, 0.023, 0.22], "900 K": [0.00018, 0.0018, 0.018, 0.17]}}, "fermi_level_below_the_valence_band_top_eV": {"300 K": [-0.18, -0.12, -0.06, 0.0], "600 K": [-0.43, -0.31, -0.19, -0.07], "900 K": [-0.69, -0.51, -0.33, -0.15]}, "conductivity_mass_in_electron_masses": {"300 K": [18, 18, 18, 21], "600 K": [32, 32, 33, 34], "900 K": [43, 43, 43, 44]}, "seebeck_mass_in_electron_masses": {"300 K": [8.8, 8.8, 8.8, 8.8], "600 K": [9.2, 9.2, 9.2, 9.1], "900 K": [8.6, 8.6, 8.6, 8.6]}, "highest_power_factor_over_relaxation_time_1e10_W_per_m_K2_s": {"300 K": 4.9, "600 K": 6.3, "900 K": 6.5}, "doping_at_that_power_factor_per_cm3": {"300 K": 1e+21, "600 K": 1e+21, "900 K": 1e+21}, "seebeck_coefficient_at_that_power_factor_microvolt_per_K": {"300 K": 190, "600 K": 277, "900 K": 320}, "gap_of_these_bands_eV": 7.43}, "ground_state": {"method": "r²SCAN+rVV10", "program": "dft", "energy_above_hull_meV_per_atom": 2, "magnetic_order": "none"}, "notes_on_the_results": {"notes": ["The holes are so heavy that they may hop rather than move in bands, which the calculation assumes.", "The bands are r²SCAN's, corrected by a fit to HSE06's own levels at 37 k-points. Near the edges the fit misses a point that is left out of it by about 4 meV, on average.", "The bands have a gap of 7.43 eV, against a gap of 5.94 eV in r²SCAN with spin–orbit coupling.", "Within 0.3 eV of their top, the valence bands have maxima at the zone-boundary point k = (0, 0, 0.5) (one valley), at Γ (one valley, 0.04 eV lower), at the zone-boundary point k = (0, 0.5, 0) (one valley, 0.07 eV lower), at the zone-boundary point k = (0, 0.5, 0) (one valley, 0.10 eV lower) and further off at other points. Here k is in the reciprocal axes of the conventional cell. Valleys with a barrier of under 15 meV between them count as one. Where two bands cross, the interpolation can make the crossing look like a valley.", "The sums count the calculated bands' states within 1.2 eV of the band edges, with BoltzTraP2's limit on the Fermi function's argument (fd._FD_XMAX) set to 60. For the second set, our script finds the mean squared velocity at each energy in bins of 0.005 meV, on up to eight randomly shifted k-meshes.", "BoltzTraP2 interpolated the bands from 738 k-points that symmetry leaves distinct, and misses further points near the edges by about 1 meV. The crystal's lattice planes lie up to 8.6 Å apart, so each k-point near a band edge was put on a line of 16 across the zone, at right angles to those planes. As a check, the sums were repeated with lines of half as many, and with a Fourier series that is smoother from one line to the next, each time with other random shifts. That changes the given tables of Seebeck coefficients and conductivities by 2% or less, with a coefficient's size taken as at least 86 μV/K and at most 500.", "The highest power factor is sought among the dopings of 10¹⁷ to 10²¹ per cm³ that give the coefficient the carriers' own sign, and leave the Fermi level within 0.5 eV of the gap. At 300, 600 and 900 K it is still rising at one of those limits.", "The remaining notes are on the crystal's structure and ground state.", "The crystal's relaxation moved far from the starting structure."]}, "run_times": {"this_property": ["r²SCAN single point (24 atoms, 32 k-points): 22 s on 4 vCPUs (AMD EPYC).", "r²SCAN single point (24 atoms, 120 k-points): 14 s on 16 vCPUs (AMD EPYC).", "r²SCAN single point with band energies, 2 runs (24 atoms, 32 k-points): 9 s (bands at 14 k-points) and 21 s (bands at 130 k-points) on 16 vCPUs (AMD EPYC).", "r²SCAN+SOC single point with band energies, 3 runs (24 atoms, 32 k-points): from 10 s (bands at 7 k-points) to 3.2 min (bands at 64 k-points) on 16 vCPUs, summing to 4.7 min.", "Gaussian-process model of a hybrid's correction to the bands, 3 runs: 1 to 2 s each on 4 vCPUs (AMD EPYC), summing to 5 s.", "HSE06+SOC single point with band energies, 3 runs (24 atoms, 12 k-points, light settings): from 1.8 min (bands at 9 k-points) to 2.4 min (bands at 12 k-points) on 32 vCPUs (Intel Xeon), summing to 6.2 min.", "r²SCAN+SOC single point with band energies, 9 runs (24 atoms, 32 k-points): from 60 s to 2.1 min (both of those: bands at 72 k-points) on 16 vCPUs (Intel Xeon), summing to 13 min.", "BoltzTraP2, band interpolation and Boltzmann transport, 3 runs (24 atoms, 33 bands): from 65 s (370 irreducible k-points) to 67 s (738 irreducible k-points) on 4 vCPUs (AMD EPYC), summing to 3.3 min.", "BoltzTraP2, band interpolation and search for valleys (24 atoms, 33 bands, 94 irreducible k-points): 3 s on 4 vCPUs (AMD EPYC).", "Together these used 8.4 vCPU-hours."]}}